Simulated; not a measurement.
{"formula": "Cr23C6", "space_group": "Fm-3m", "property": "a calculation that gave no result", "of": {"calculation": "a swap", "settings": {"elements": "electronegative"}}, "method": {"name": "a swap, for the crystal as relaxed in r²SCAN", "program": "dft"}, "notes": ["Those differ slightly, which adds to the error of any difference between the runs, and can by itself fail a check.", "The remaining notes are on the crystal's structure and ground state.", "r²SCAN puts the magnetic metals Cr, Fe and Co too low in energy beside many of their compounds, so one that has been made can seem unstable, most of all where that element is among its competing phases.", "r²SCAN can give a metal moments that are too large, or that the real one lacks, and can choose the wrong order."], "caution": "The crystal's structure or ground state is in some doubt; see the notes after the results.", "structure": {"cell": {"a": 10.715}, "sites": [["Cr", "4a", 0, 0, 0], ["Cr", "8c", 0.25, 0.25, 0.25], ["Cr", "32f", 0.3824, 0.3824, 0.3824], ["Cr", "48h", 0, 0.17, 0.17], ["C", "24e", 0.2733, 0, 0]], "relaxed_in": "r²SCAN", "starting_structure": "a measured one from the Crystallography Open Database"}, "ground_state": {"method": "r²SCAN", "program": "dft", "energy_above_hull_meV_per_atom": 95, "magnetic_order": "ferrimagnetic", "kind_of_order_is_decided_in_this_method": false}, "notes_on_the_results": {"notes": ["It was stopped before it finished.", "The remaining notes are on the crystal's structure and ground state.", "The magnetic order is undecided, since most of the net moment is that of Cr spins, alone or in chains or layers, on which the other spins' couplings largely cancel, and no order was obtained that differs only in that these alternate.", "In its magnetic order, a distortion strains the crystal by up to 0.3% and shifts atoms by up to 0.07 Å, which is averaged out in the structure that is given."]}, "run_times": {"this_calculation": ["Choice of a supercell: 1 s on 16 vCPUs (AMD EPYC).", "The learned potential PET-OMat, relaxations of a supercell with an antisite pair (116 atoms, 194 defect positions): 6.0 min on 16 vCPUs (AMD EPYC).", "r²SCAN relaxation in a fixed cell, 2 runs (116 atoms, 18 k-points, spin-polarised): 26 min (15 steps) and 39 min (16 steps) on 16 vCPUs (AMD EPYC).", "r²SCAN relaxation in a fixed cell, with its SCF unconverged, 13 runs (116 atoms, 18 k-points, spin-polarised): from 2.1 h to 4.4 h (2 steps) on 16 vCPUs (AMD EPYC), summing to 36 h.", "r²SCAN relaxation in a fixed cell, 2 runs (116 atoms, 18 k-points, spin-polarised): 4.3 h (6 steps) and 4.8 h (8 steps) on 16 vCPUs (AMD EPYC).", "r²SCAN single point, 2 runs (29 atoms, spin-polarised): 75 s (72 k-points) and 7.3 min (600 k-points) on 16 vCPUs (AMD EPYC).", "r²SCAN relaxation in a fixed cell, unfinished, 6 runs (116 atoms, 18 k-points, spin-polarised): 5.6 h each on 16 vCPUs (AMD EPYC), summing to 34 h.", "r²SCAN single point, 2 runs (116 atoms, 18 k-points, spin-polarised): 2.2 to 2.5 h each on 16 vCPUs (AMD EPYC).", "Together these used 1360 vCPU-hours."]}}